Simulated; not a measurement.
{"formula": "RuRhPt2", "space_group": "P4mm", "property": "plasma frequency and Fermi velocity", "method": {"name": "r²SCAN", "program": "The DFT code and BoltzTraP2 26.3.1", "known_error": "In our tests on 28 metals, its plasma frequencies missed the measured ones by 13% in the median and were mostly too high, most of all in the magnets Fe and FeSn, at 1.7 and 2.6 times the measured."}, "notes": ["BoltzTraP2 interpolated the bands from 315 irreducible k-points. The sums over the Fermi surface are at 300 K, without spin–orbit coupling. The plasma frequency is Drude's, unscreened. All electrons are taken to have one mean free path λ, which isn't calculated. Correlations that make electrons heavier are left out."], "values": {"plasma_frequency_eV": 6.91, "rms_fermi_velocity_1e5_m_per_s": 5.62, "resistivity_times_mean_free_path_1e-16_ohm_m2": 6.01, "lowest_plasma_frequency_eV": 5.4, "highest_plasma_frequency_eV": 7.55, "resistivity_times_mean_free_path_along_best_axis_1e-16_ohm_m2": 4.98, "resistivity_times_mean_free_path_along_worst_axis_1e-16_ohm_m2": 10.2}, "structure": {"cell": {"a": 2.716, "c": 7.829}, "sites": [["Ru", "1a", 0, 0, 0], ["Rh", "1b", 0.5, 0.5, 0.2274], ["Pt", "1a", 0, 0, 0.4847], ["Pt", "1b", 0.5, 0.5, 0.7527]], "relaxed_in": "r²SCAN", "starting_structure": "a calculated one from the Alexandria database"}, "ground_state": {"method": "r²SCAN", "program": "dft", "energy_above_hull_meV_per_atom": 0, "magnetic_order": "none"}, "notes_on_the_results": {"notes": ["The plasma frequency is 7.55 eV in the ab plane and 5.40 along c, with a root mean square of 6.91. On their own k-mesh, these sums have 0.84 states per eV and atom at the Fermi level.", "The resistivity times λ is 4.98 × 10⁻¹⁶ Ω m² in the ab plane and 10.2 along c, with a harmonic mean of 6.01."]}, "run_times": {"this_property": ["r²SCAN single point with band energies, 3 runs (4 atoms, 726 k-points): from 11 s (bands at 126 k-points) to 21 s (bands at 320 k-points) on 4 vCPUs (AMD EPYC), summing to 49 s.", "BoltzTraP2, band interpolation and Boltzmann transport, 2 runs (4 atoms, 10 bands): 10 s (126 irreducible k-points) and 18 s (315 irreducible k-points) on 4 vCPUs (AMD EPYC).", "Together these used 5.1 vCPU-minutes."]}}